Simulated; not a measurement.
{"formula": "Ti3O3N2", "space_group": "Cm", "property": "second-order optical susceptibility", "method": {"name": "r²SCAN perturbation theory to third order, for the electrons at low frequency with the ions held", "program": "The DFT code, with our own scripts for the figures over directions", "known_error": "In our tests on 17 crystals with gaps over 1.5 eV in r²SCAN, a main entry was typically 15% from the one measured with infrared light and at worst 3 times it, in NaNO₂, and small entries were far rougher."}, "notes": ["The response has local fields but no excitons, and keeps r²SCAN's own gap, which is about 2.0 eV on its k-mesh, though a mesh can miss the band edges.", "d is half of χ⁽²⁾, in Voigt's notation with x, y and z along a, b and c. Symmetry, and Kleinman's at low frequency, gives the entries that aren't listed, and all change sign in the inverted crystal.", "A powder's d is Kurtz and Perry's root mean square over orientations, which ignores phase matching. The largest d is a size, without its sign.", "The remaining notes are on the crystal's structure and ground state.", "The gap in r²SCAN is typically 20 to 30% too narrow, by our tests."], "values": {"powder_d_pm_per_V": 16.1, "largest_d_with_pump_and_harmonic_polarised_alike_pm_per_V": 26.5, "light_polarised_for_that_d": "at θ = 86° from z and φ = 51° from x", "d_pm_per_V": {"d12": -20.7, "d13": 13.6, "d11": -10.3, "d32": -4.11, "d31": -0.99, "d33": 0.21}, "refractive_indices_for_light_polarised": {"at θ = 85° from z and φ = 180° from x": 2.576, "at θ = 5° from z and φ = 0° from x": 2.787, "along b": 3.038}, "miller_ratio_pm_per_V": 0.049}, "structure": {"cell": {"a": 9.694, "b": 3.821, "c": 9.836, "beta": 90.53}, "sites": [["Ti", "2a", 0, 0, 0], ["Ti", "2a", 0.0014, 0, 0.3748], ["Ti", "2a", 0.0543, 0, 0.6832], ["Ti", "2a", 0.6549, 0, 0.1916], ["Ti", "2a", 0.7138, 0, 0.4907], ["Ti", "2a", 0.7195, 0, 0.8739], ["O", "2a", 0.5389, 0, 0.0047], ["O", "2a", 0.6077, 0, 0.6855], ["O", "2a", 0.807, 0, 0.0492], ["O", "2a", 0.8089, 0, 0.3159], ["O", "2a", 0.8961, 0, 0.8117], ["O", "2a", 0.9017, 0, 0.5518], ["N", "2a", 0.0918, 0, 0.1791], ["N", "2a", 0.1591, 0, 0.8622], ["N", "2a", 0.1647, 0, 0.5137], ["N", "2a", 0.5487, 0, 0.3611]], "relaxed_in": "r²SCAN", "starting_structure": "a calculated one from the Alexandria database"}, "ground_state": {"method": "r²SCAN", "program": "dft", "energy_above_hull_meV_per_atom": 10, "magnetic_order": "none"}, "notes_on_the_results": {"notes": ["Miller's ratio is the powder's d over the cube of the mean linear susceptibility. The run bounds its own numerical error at 0.01 pm/V in an entry of d."]}, "run_times": {"this_property": ["r²SCAN DFPT Raman tensors and χ⁽²⁾ with their ground state (16 atoms, 108 k-points, further k-points of its own for the field's response): 3.9 min on 16 vCPUs (AMD EPYC)."]}}